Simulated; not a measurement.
{"series": "Competing phases: rutile TiO₂ with n times 2 Al for Ti and 1 O vacancy, in the lowest arrangement found, stress-free", "what_changes": "the share", "about": "These values are gathered from the members' own records, and the series may have further members that aren't given here. A pair of members is compared in the methods that have both. The methods disagree on it if two put it in opposite orders, each by more than any stated margin, and it's otherwise too close to tell if one is within that margin. Signs are counted likewise. A percentage is null where the mean size is within the margin. Agreement between methods doesn't show that they're right.", "quantities": [{"quantity": "the anatase phase's energy over the rutile one's, in meV per formula unit"}, {"quantity": "the brookite phase's energy over the rutile one's, in meV per formula unit", "methods_and_checks": [{"for": ["n = 0"], "about": "DFT in VASP at 0 K, in small ordered cells, from structures that the learned potential PET-MAD proposed. Each functional has its own relaxations, but for HSE06, which is on the r²SCAN+rVV10 structures. Of the checks against measurements that bear on such cells, r²SCAN+rVV10 passed none and missed 1, as the members' records say. Every method here puts undoped anatase, brookite and α-PbO₂-type TiO₂ below rutile, though all three are measured to lie above it."}, {"for": ["n = 1 in 16 formula units, Ti₁₄Al₂O₃₁", "n = 1 in 8 formula units, Ti₆Al₂O₁₅", "n = 2 in 16 formula units, Ti₁₂Al₄O₃₀", "n = 2 in 8 formula units, Ti₄Al₄O₁₄"], "about": "DFT in VASP at 0 K, in small ordered cells, from structures that the learned potential PET-MAD proposed. Each functional has its own relaxations, but for HSE06, which is on the r²SCAN+rVV10 structures. Of the checks against measurements that bear on such cells, r²SCAN+rVV10 passed none and missed 1, as the members' records say. A doped cell is one arrangement in one shape of cell, either of which can decide the sign of a change. Every method here puts undoped anatase, brookite and α-PbO₂-type TiO₂ below rutile, though all three are measured to lie above it."}], "members": [{"member": "n = 0", "PBEsol": -41.3, "HSE06": -40.8}, {"member": "n = 1 in 16 formula units, Ti₁₄Al₂O₃₁", "PBEsol": -15.7, "HSE06": -18.3}, {"member": "n = 1 in 8 formula units, Ti₆Al₂O₁₅", "note": "As the cell repeats, its added Al atoms form endless sheets of sites under 4.7 Å apart. ", "PBEsol": -44.0, "HSE06": -47.3}, {"member": "n = 2 in 16 formula units, Ti₁₂Al₄O₃₀", "note": "As the cell repeats, its added Al atoms form endless rows of sites under 4.7 Å apart.", "PBEsol": -9.8, "HSE06": -32.0}, {"member": "n = 2 in 8 formula units, Ti₄Al₄O₁₄", "note": "As the cell repeats, its added Al atoms form an endless network of sites under 4.7 Å apart. From some starts the learned potential relaxed the rutile cell into another structure, which it put about 251 meV per formula unit lower, so that cell is probably only metastable. From some starts the learned potential relaxed the brookite cell into another structure, which it put about 9 meV per formula unit lower, so that cell is probably only metastable. The brookite cell is partly rebuilt, since its framework has 2 bonds that the ideal phase lacks.", "PBEsol": -181.5, "HSE06": -196.3}], "agreement": {"margin": 1.5, "all methods": {"on_each_member's_sign": {"agree": 3, "disagree": 2}, "on_each_pair's_order": {"agree": 8, "disagree": 2}}}}, {"quantity": "the α-PbO₂-type phase's energy over the rutile one's, in meV per formula unit", "methods_and_checks": [{"for": ["n = 0"], "about": "DFT in VASP at 0 K, in small ordered cells, from structures that the learned potential PET-MAD proposed. Each functional has its own relaxations, but for HSE06, which is on the r²SCAN+rVV10 structures. Of the checks against measurements that bear on such cells, r²SCAN+rVV10 passed none and missed 1, as the members' records say. Every method here puts undoped anatase, brookite and α-PbO₂-type TiO₂ below rutile, though all three are measured to lie above it."}, {"for": ["n = 1 in 16 formula units, Ti₁₄Al₂O₃₁", "n = 1 in 12 formula units, Ti₁₀Al₂O₂₃", "n = 1 in 8 formula units, Ti₆Al₂O₁₅", "n = 2 in 16 formula units, Ti₁₂Al₄O₃₀", "n = 2 in 12 formula units, Ti₈Al₄O₂₂", "n = 2 in 8 formula units, Ti₄Al₄O₁₄"], "about": "DFT in VASP at 0 K, in small ordered cells, from structures that the learned potential PET-MAD proposed. Each functional has its own relaxations, but for HSE06, which is on the r²SCAN+rVV10 structures. Of the checks against measurements that bear on such cells, r²SCAN+rVV10 passed none and missed 1, as the members' records say. A doped cell is one arrangement in one shape of cell, either of which can decide the sign of a change. Every method here puts undoped anatase, brookite and α-PbO₂-type TiO₂ below rutile, though all three are measured to lie above it."}], "members": [{"member": "n = 0", "PBEsol": -22.4, "HSE06": -6.2}, {"member": "n = 1 in 16 formula units, Ti₁₄Al₂O₃₁", "PBEsol": 30.7, "HSE06": 42.4}, {"member": "n = 1 in 12 formula units, Ti₁₀Al₂O₂₃", "PBEsol": -3.1, "HSE06": 22.9}, {"member": "n = 1 in 8 formula units, Ti₆Al₂O₁₅", "note": "As the cell repeats, its added Al atoms form endless sheets of sites under 4.7 Å apart. ", "PBEsol": 17.4, "HSE06": 28.0}, {"member": "n = 2 in 16 formula units, Ti₁₂Al₄O₃₀", "note": "As the cell repeats, its added Al atoms form endless rows of sites under 4.7 Å apart.", "PBEsol": 46.8, "HSE06": 41.2}, {"member": "n = 2 in 12 formula units, Ti₈Al₄O₂₂", "note": "As the cell repeats, its added Al atoms form endless sheets of sites under 4.7 Å apart. From some starts the learned potential relaxed the α-PbO₂-type cell into another structure, which it put about 42 meV per formula unit lower, so that cell is probably only metastable.", "PBEsol": -20.6, "HSE06": -10.0}, {"member": "n = 2 in 8 formula units, Ti₄Al₄O₁₄", "note": "It has no value, as its own record explains."}], "agreement": {"margin": 1.5, "all methods": {"on_each_member's_sign": {"agree": 5, "disagree": 1}, "on_each_pair's_order": {"agree": 13, "disagree": 1, "too_close_to_tell": 1}}}}, {"quantity": "its energy over the compounds into which it could split, in meV per formula unit", "methods_and_checks": ["DFT in VASP at 0 K, in small ordered cells, from structures that the learned potential PET-MAD proposed. Each functional has its own relaxations, but for HSE06, which is on the r²SCAN+rVV10 structures. For such cells it has no check against measurements. A doped cell is one arrangement in one shape of cell, either of which can decide the sign of a change."], "members": [{"member": "n = 1 in 32 formula units, Ti₃₀Al₂O₆₃", "PBEsol": 49.8, "HSE06": 51.9}, {"member": "n = 1 in 24 formula units, Ti₂₂Al₂O₄₇", "PBEsol": 67.4, "HSE06": 68.7}, {"member": "n = 1 in 16 formula units, Ti₁₄Al₂O₃₁", "PBEsol": 81.1, "HSE06": 81.3}, {"member": "n = 1 in 12 formula units, Ti₁₀Al₂O₂₃", "PBEsol": 138.1, "HSE06": 132.2}, {"member": "n = 1 in 8 formula units, Ti₆Al₂O₁₅", "note": "As the cell repeats, its added Al atoms form endless sheets of sites under 4.7 Å apart. ", "PBEsol": 207.7, "HSE06": 205.4}, {"member": "n = 2 in 16 formula units, Ti₁₂Al₄O₃₀", "note": "As the cell repeats, its added Al atoms form endless rows of sites under 4.7 Å apart.", "PBEsol": 146.0, "HSE06": 140.5}, {"member": "n = 2 in 12 formula units, Ti₈Al₄O₂₂", "note": "As the cell repeats, its added Al atoms form endless sheets of sites under 4.7 Å apart.", "PBEsol": 255.1, "HSE06": 240.1}, {"member": "n = 2 in 8 formula units, Ti₄Al₄O₁₄", "note": "As the cell repeats, its added Al atoms form an endless network of sites under 4.7 Å apart. From some starts the learned potential relaxed the rutile cell into another structure, which it put about 251 meV per formula unit lower, so that cell is probably only metastable.", "PBEsol": 377.1, "HSE06": 350.6}], "agreement": {"margin": 1.5, "all methods": {"on_each_member's_sign": {"agree": 8, "disagree": 0}, "on_each_pair's_order": {"agree": 28, "disagree": 0}}}}]}